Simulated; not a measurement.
{"formula": "CaCr2(P2O7)2", "space_group": "P1", "property": "relaxed structure and formation energy", "method": {"name": "r²SCAN+U (U = 1 eV on Cr)", "program": "dft", "known_error": "On oxides and halides with a U in our tests, it missed measured formation enthalpies by 0.03 eV per atom and volumes by 1% on average. Its competing phases and elements may have used any of our builds. Put on one zero, their energies agreed within 0.13 meV per atom in nine of ten, but about one magnetic run in fifty ended in another state."}, "notes": ["A learned potential took the relaxation's first steps, and DFT finished it. No distortion of lower symmetry was looked for, except any that an order of spins or orbitals brings, so the crystal may be unstable against one.", "The hull is built from a list of measured and predicted phases of these elements, in the same method. Most of those were relaxed by a learned potential and then loosely by DFT, which in a few left the potential's cell as it was.", "The energies of the metals with a U, and of O₂, F₂ and Cl₂, each have a shift that is fitted to measured formation enthalpies.", "A label such as Cr1 counts that element's sites, in the structure's order.", "The formation energy is relative to fcc Ca, Cr's fitted energy, black P (measured enthalpies usually start from red P or else from white P, which lies higher) and O₂'s fitted energy.", "Its gap is called direct or indirect in the zone of the magnetic cell, which is twice as large as the crystal's primitive cell and folds its bands.", "In our tests on oxides, the gap in r²SCAN with a U missed measured ones by 0.5 eV on average, and was about as often too wide as too narrow.", "r²SCAN+U can choose the wrong magnetic order, or give one to a crystal that really has none."], "values": {"formation_energy_eV_per_atom": -2.604, "energy_above_hull_meV_per_atom": 19, "band_gap_eV": 2.88, "gap_is_direct": true, "least_direct_gap_eV": 2.88, "density_g_per_cm3": 3.32, "volume_Å3_per_atom": 11.73, "magnetic_order": "antiferromagnetic", "kind_of_order_is_decided_in_this_method": true, "net_moment_μB_per_formula_unit": 0.0, "dimensions_of_bonding": 3, "is_polar": true, "nearest_neighbours_Å": {"P–O": 1.47, "Cr–O": 1.95, "Ca–O": 2.18}, "neighbours": {"Ca": "8 O at 2.18 to 3.00 Å [1 more O at 3.13 Å]", "Cr1 and Cr2": "6 O at 1.95 to 2.12 Å [CrO₆ octahedron, angles 78 to 101°]", "P1, P2, P3 and P4": "4 O at 1.47 to 1.60 Å", "O1 and O4": "1 P at 1.47 to 1.48 Å and 1 Ca at 2.18 to 2.22 Å", "O2, O7 and O8": "1 P at 1.51 to 1.52 Å and 1 Cr at 1.95 to 1.97 Å (P–O–Cr 131 to 138°)", "O3, O10, O11 and O12": "1 P at 1.52 to 1.55 Å, 1 Cr at 1.97 to 1.98 Å (P–O–Cr 127 to 146°) and 1 Ca at 2.47 to 2.74 Å", "O5 and O14": "2 P at 1.57 to 1.60 Å (146 to 147° apart)", "O6": "1 P at 1.57 Å and 2 Cr at 2.04 and 2.06 Å", "O9": "1 P at 1.52 Å, 1 Cr at 1.98 Å (P–O–Cr 144°) and 1 Ca at 3.00 Å", "O13": "1 P at 1.58 Å, 2 Cr at 2.05 and 2.12 Å and 1 Ca at 2.67 Å"}, "shortest_distances_of_other_pairs_Å": {"Ca–P": 3.09, "Cr–Cr": 3.2, "Ca–Cr": 3.54}, "lowest_mixture_of_other_formulas": [{"formula": "Cr2P4O13", "space_group": "P2_1/c", "share_of_atoms": 0.452, "formation_energy_eV_per_atom": -2.445, "structure_is_from": "the Materials Project"}, {"formula": "CrPO4", "space_group": "Imma", "share_of_atoms": 0.286, "formation_energy_eV_per_atom": -2.47, "structure_is_from": "the Materials Project"}, {"formula": "Ca2P2O7", "space_group": "P4_1", "share_of_atoms": 0.262, "formation_energy_eV_per_atom": -3.098}], "energy_above_that_mixture_meV_per_atom": 19}, "structure": {"cell": {"a": 6.276, "b": 6.311, "c": 6.923, "alpha": 65.06, "beta": 86.52, "gamma": 82.13}, "sites": [["Ca", "1a", -0.0132, -0.0024, 0.007], ["Cr", "1a", 0.5365, 0.5625, 0.1254], ["Cr", "1a", 0.8247, 0.7178, 0.7015], ["P", "1a", 0.0526, 0.4327, 0.1634], ["P", "1a", 0.3067, 0.8494, 0.6784], ["P", "1a", 0.5683, 0.9853, 0.2702], ["P", "1a", 0.7821, 0.2998, 0.5644], ["O", "1a", 0.1252, 0.2426, 0.0958], ["O", "1a", 0.1362, 0.7017, 0.675], ["O", "1a", 0.2184, 0.5948, 0.1492], ["O", "1a", 0.2342, 0.033, 0.7561], ["O", "1a", 0.3848, 0.9749, 0.4373], ["O", "1a", 0.513, 0.6886, 0.7988], ["O", "1a", 0.5148, 0.8768, 0.1243], ["O", "1a", 0.5833, 0.4259, 0.4327], ["O", "1a", 0.5988, 0.241, 0.1379], ["O", "1a", 0.7781, 0.8514, 0.3924], ["O", "1a", 0.7819, 0.0361, 0.6988], ["O", "1a", 0.8392, 0.3957, 0.7204], ["O", "1a", 0.8515, 0.6028, 0.0351], ["O", "1a", 0.9791, 0.325, 0.4032]], "relaxed_in": "r²SCAN+U (U = 1 eV on Cr)", "before_relaxation": {"source": "a calculated one from the Alexandria database", "space_group": "P1", "cell": {"a": 6.379, "b": 6.407, "c": 7.034, "alpha": 64.83, "beta": 86.87, "gamma": 82.75}, "sites": [["Ca", "1a", 0, 0, 0], ["Cr", "1a", 0.5357, 0.5606, 0.1262], ["Cr", "1a", 0.8251, 0.7195, 0.7003], ["P", "1a", 0.049, 0.435, 0.165], ["P", "1a", 0.3092, 0.8473, 0.6767], ["P", "1a", 0.5684, 0.984, 0.2698], ["P", "1a", 0.7833, 0.3011, 0.5642], ["O", "1a", 0.1154, 0.2412, 0.1046], ["O", "1a", 0.138, 0.6993, 0.6776], ["O", "1a", 0.2168, 0.5961, 0.1456], ["O", "1a", 0.2409, 0.0328, 0.7499], ["O", "1a", 0.3856, 0.9664, 0.4366], ["O", "1a", 0.5135, 0.6888, 0.7981], ["O", "1a", 0.5143, 0.8755, 0.1256], ["O", "1a", 0.5847, 0.4203, 0.4346], ["O", "1a", 0.5916, 0.24, 0.138], ["O", "1a", 0.7771, 0.8553, 0.3908], ["O", "1a", 0.7891, 0.0378, 0.6981], ["O", "1a", 0.8376, 0.3959, 0.7205], ["O", "1a", 0.8507, 0.6037, 0.0354], ["O", "1a", 0.979, 0.337, 0.404]]}}, "notes_on_the_results": {"notes": ["Through its 8 O, Ca shares edges with 1 Cr and 3 P, and corners with 5 Cr and 2 P. Through its 6 O, Cr1 shares an edge with 1 Cr, and corners with 3 Ca and 6 P. Through its 6 O, Cr2 shares edges with 1 Ca and 1 Cr, and corners with 2 Ca and 6 P. Through its 4 O, P1 shares an edge with 1 Ca, and corners with 1 Ca, 3 Cr and 1 P (P–O–P 146°). Through its 4 O, P2 shares corners with 1 Ca, 3 Cr and 1 P (P–O–P 147°). Through their 4 O, P3 and P4 each share an edge with 1 Ca, and corners with 3 Cr and 1 P (P–O–P 146 to 147°).", "No other structure of this formula was found to lie lower.", "Occupations of the d shells' natural orbitals, out of 1 for each spin, with U = 1 eV on Cr: Cr1, majority 0.98 × 3, 0.28, 0.26 and minority 0.22, 0.21, 0.09, 0.08, 0.07; Cr2, majority 0.98 × 3, 0.28, 0.27 and minority 0.22, 0.21, 0.09, 0.08, 0.07."]}, "run_times": {"relaxation_and_ground_state": ["The learned potential PET-OMat, first guess at the structure, which DFT may not use (21 atoms): 13 s on 4 vCPUs (AMD EPYC).", "r²SCAN+U single point, 24 runs (spin-polarised): from 11 s (21 atoms, 48 k-points, light settings) to 77 s (42 atoms, 90 k-points) on 16 vCPUs (AMD EPYC), summing to 9.1 min.", "r²SCAN+U single point (21 atoms, 48 k-points, light settings): 42 s on 4 vCPUs (AMD EPYC).", "r²SCAN+U relaxation (21 atoms, 48 k-points, spin-polarised, 7 steps): 24 s on 16 vCPUs (AMD EPYC).", "r²SCAN+U single point with band energies, 2 runs (42 atoms, 90 k-points, spin-polarised): 2.3 min (bands at 45 k-points) and 2.7 min (bands at 111 k-points) on 16 vCPUs (AMD EPYC).", "Together these used 3.9 vCPU-hours."]}}